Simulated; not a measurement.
{"formula": "ZnTeO3", "space_group": "Pnma", "property": "refractive index and optical absorption", "method": {"name": "r²SCAN by independent particles, moved to HSE06's gap, without excitons, local fields, phonons or spin–orbit coupling", "program": "dft", "known_error": "In our tests on 54 crystals with direct gaps over 1.2 eV, it missed the refractive index measured below the gap by 3% on average, while Abbe numbers were about a quarter too high, and absorption near the edge was often only half the measured."}, "notes": ["If p, d or f levels of Te form a band edge, spin–orbit coupling mixes them, which can brighten a weak or forbidden transition, though not one that parity forbids, and can shrink the spread between polarisations.", "The remaining notes are on the crystal's structure and ground state.", "The gap in r²SCAN is typically 20 to 30% too narrow, by our tests."], "structure": {"cell": {"a": 5.96, "b": 8.006, "c": 5.821}, "sites": [["Zn", "4a", 0, 0, 0], ["Te", "4c", 0.1195, 0.25, 0.4498], ["O", "4c", 0.4127, 0.25, 0.5773], ["O", "8d", 0.2068, 0.067, 0.2644]], "relaxed_in": "r²SCAN", "starting_structure": "a calculated one from the Alexandria database"}, "values": {"refractive_index_at_long_wavelengths": 2.01, "electronic_permittivity": 4.02, "refractive_index_at_589_nm": 2.05, "refractive_index_at_589_nm_by_polarisation": {"along a": 2.02, "along b": 2.11, "along c": 2.03}, "birefringence_at_long_wavelengths": 0.078, "birefringence_at_589_nm": 0.085, "abbe_number": 29, "onset_of_direct_absorption_at_1_per_μm_eV": 4.84, "onset_above_band_gap_eV": 0.21, "onset_of_direct_absorption_at_10_per_μm_eV": 5.1, "direct_absorption_at_589_nm_per_μm": 0, "efficiency_of_an_ideal_solar_cell_0.5_μm_thick_by_direct_absorption_percent": 0.0}, "ground_state": {"method": "r²SCAN", "program": "dft", "energy_above_hull_meV_per_atom": 78, "magnetic_order": "none"}, "notes_on_the_results": {"notes": ["Every transition is moved up by 1.10 eV, which makes the least direct gap 4.63 eV, as in HSE06. That is also its band gap.", "The transition across r²SCAN's least direct gap, at Γ, is forbidden or nearly so: its Kane energy 2|p|²/m is under 0.01 eV. The first transition at that point whose mean Kane energy is 1 eV or more lies 1.12 eV higher.", "Some polarisation reaches 1 per μm at 4.79 eV, and at 4.93 eV all of them do, a spread of 0.14 eV. By axis, it is first reached at 4.79 eV along a, 4.93 eV along b and 4.91 eV along c.", "Up to 12 eV, the mean ε₂, smoothed by 0.1 eV, has peaks of 5.7 at 6.8 eV and 4.5 at 9.1 eV.", "The onsets share the error of HSE06's gap. In our tests on crystals other than halides to which it gave 4 to 6 eV, HSE06 missed 14 measured band gaps by 0.4 eV on average, nearly always too narrow, and 28 edges of absorption by as much, either way.", "The remaining notes are on the crystal's structure and ground state.", "Another structure of this formula, a measured one (COD 1528556) in space group Pbca, lies 78 meV per atom below the crystal."]}, "run_times": {"this_property": ["HSE06 single point with band energies (20 atoms, 24 k-points, bands at 7 k-points): 35 s on 16 vCPUs (Intel Xeon).", "r²SCAN single point with independent-particle optics (20 atoms, 72 k-points, 36-point k-mesh for the optics, 152 bands, k·p interpolation between the k-points): 1.8 min on 4 vCPUs (Intel Xeon).", "r²SCAN single point with independent-particle optics (20 atoms, 72 k-points, 1 k-point for the optics, 35 empty bands): 37 s on 4 vCPUs (Intel Xeon).", "Together these used 19 vCPU-minutes."]}}